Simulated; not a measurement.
{"formula": "WCr2Si6", "space_group": "C222", "property": "band gap", "method": {"name": "HSE06, without phonons or spin–orbit coupling, but for the values that name the coupling", "program": "dft", "known_error": "In our tests on eight compounds of Cr, Fe, Co or Ni without moments, HSE06's gap was always wider than the measured one, by 0.5 to 2.3 eV, about as much as it lay above plain r²SCAN's."}, "notes": ["The change that spin–orbit coupling makes to the gap is from HSE06 made self-consistent with it.", "Coordinates of k are in the reciprocal axes of the conventional cell.", "The remaining notes are on the crystal's structure and ground state.", "r²SCAN puts the magnetic metals Cr, Fe and Co too low in energy beside many of their compounds, so one that has been made can seem unstable, most of all where that element is among its competing phases."], "structure": {"cell": {"a": 4.473, "b": 7.699, "c": 6.407}, "sites": [["W", "2a", 0, 0, 0], ["Cr", "4k", 0.25, 0.25, 0.6647], ["Si", "4g", 0, 0.3333, 0], ["Si", "8l", 0.2432, 0.4154, 0.3398]], "relaxed_in": "r²SCAN", "starting_structure": "a calculated one from the Alexandria database"}, "values": {"band_gap_eV": 1.14, "gap_type": "indirect", "valence_top_at": "zone-boundary point k = (0.5, 0.5, 0.5)", "conduction_bottom_at": "zone-boundary point k = (0.5, 0.5, 0)", "least_direct_gap_eV": 1.35, "least_direct_gap_at": "zone-boundary point k = (0.5, 0.5, 0.5)", "band_gap_with_spin_orbit_eV": 1.13, "least_direct_gap_with_spin_orbit_eV": 1.34}, "ground_state": {"method": "r²SCAN", "program": "dft", "energy_above_hull_meV_per_atom": 57, "band_gap_eV": 0.39, "band_gap_with_spin_orbit_eV": 0.39, "magnetic_order": "none"}, "run_times": {"this_property": ["HSE06 single point with band energies, 2 runs (9 atoms): 11 s (45 k-points, bands at 3 k-points) and 26 s (180 k-points, bands at 5 k-points) on 16 vCPUs (AMD EPYC).", "HSE06+SOC single point with band energies (9 atoms, 45 k-points, bands at 3 k-points): 52 s on 16 vCPUs (AMD EPYC).", "Together these used 24 vCPU-minutes."]}}